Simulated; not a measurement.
{"formula": "Li4Sr2CaSb4", "space_group": "Immm", "property": "band gap", "method": {"name": "HSE06, without phonons or spin–orbit coupling, but for the values that name the coupling", "program": "dft", "known_error": "In our tests HSE06 closed several narrow gaps, of up to 0.3 eV, and an optical one of 0.75 eV. A zero can also be false where the real crystal has a lower symmetry."}, "values": {"band_gap_eV": 0.0, "band_gap_with_spin_orbit_eV": 0.0}, "structure": {"cell": {"a": 4.82, "b": 7.306, "c": 15.704}, "sites": [["Li", "8l", 0, 0.1936, 0.1751], ["Sr", "4i", 0, 0, 0.3689], ["Ca", "2b", 0, 0.5, 0.5], ["Sb", "4g", 0, 0.3032, 0], ["Sb", "4j", 0.5, 0, 0.2095]], "relaxed_in": "r²SCAN", "starting_structure": "a calculated one from the Open Quantum Materials Database"}, "ground_state": {"method": "r²SCAN", "program": "dft", "energy_above_hull_meV_per_atom": 1, "band_gap_eV": 0.0, "band_gap_with_spin_orbit_eV": 0.0, "magnetic_order": "none"}, "notes_on_the_results": {"notes": ["The valence and conduction bands overlap, by at least 0.20 eV.", "When HSE06 is made self-consistent with spin–orbit coupling, any gap is still under 0.05 eV."]}, "run_times": {"this_property": ["HSE06 single point with band energies (11 atoms, 72 k-points, bands at 2 k-points): 36 s on 16 vCPUs (Intel Xeon).", "HSE06+SOC single point with band energies (11 atoms, 72 k-points, bands at 2 k-points): 2.8 min on 32 vCPUs (Intel Xeon).", "Together these used 99 vCPU-minutes."]}}